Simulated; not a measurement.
{"title": "Selective deposition: binding and first reactions of Ru(dmbd)(CO)₃ [tricarbonyl(2,3-dimethylbutadiene)ruthenium] on bare amorphous HfO₂", "notation": "A star marks what is bound to the surface. dmbd is 2,3-dimethylbutadiene and CO is carbonyl.", "series": [{"series": "Selective deposition: Ru(dmbd)(CO)₃ [tricarbonyl(2,3-dimethylbutadiene)ruthenium] on each surface", "what_changes": "the surface"}, {"series": "Selective deposition: each precursor on bare amorphous HfO₂", "what_changes": "the precursor"}], "method": {"slab": "The slab was cut from a glass that the learned potential PET-MAD-S 1.6 quenched from the melt, and that r²SCAN+rVV10 relaxed to zero stress. Its lower part is held, and carries three split water molecules. That potential placed the water, and annealed the slab, and r²SCAN+rVV10 then chose among several forms. For this record DFT relaxed all but the 49 held atoms of the slab's 93 (Hf₂₈H₆O₅₉), in a periodic cell of 11.05 by 10.82 Å at 92° (1.19 nm²) that is 32.5 Å high.", "dft": "Plane-wave PAW DFT, with a cutoff of 540 eV (around which the plane waves fade out), the Γ point alone, Gaussian smearing of 0.01 eV and a dipole correction. Each gas is one molecule in a box, at the same cutoff. Structures were converged on r²SCAN+rVV10's own forces, to 0.03 eV/Å unless a doubt says otherwise, by our optimiser, in which a learned potential only chooses the next point. Each energy is then a single point with a search for lower electronic states, magnetic ones included. The values in HSE06-D3(BJ), optB88-vdW, rev-vdW-DF2 and ωB97M-V are such single points on r²SCAN+rVV10's structures, and not those methods' own minima or saddles.", "search_for_poses": "Poses of the whole molecule were proposed by the learned potential PET-MAD-S 1.6.0 and another learned potential, from 240 starts and by brief heating. DFT relaxed 6 of the lowest. The bound state is the lowest that stayed whole, of those and of the reactions' own starts, and a lower one may exist.", "search_for_reactions": "The sorts of reaction were chosen by rule, from the molecule's groups and the face's sites. Each was searched with the potential PET-MAD (PET-MAD-S 1.6, learned from r²SCAN without spin), with D3(BJ) added, from many docked starts at a few sites of each kind and from the lowest poses, by climbing from half-made bonds and by driving them. A second search with a learned potential proposed further paths. DFT followed the likeliest paths of the likeliest sorts, going by their tops and by how firmly their products are held. A product is its own path's, and a lower one may lie at another site. A saddle has a negative curvature in DFT, and was followed down on both sides. No barrier was searched for between the gas, the bound state and a path's own start. A lower path, or another reaction altogether, may exist.", "warnings": "The optimiser's points go through the program's interface for dynamics, which can warn of a trajectory's energy whenever the search jumps to an unrelated structure. A real change of electronic state at a given structure shows against its single point, and is then listed as a doubt.", "states": "All of these are r²SCAN+rVV10's, unless a key names another method. An atom's number is its place in the cell, and a bonded neighbour is any atom within about 1.3 times the sum of the covalent radii, which at a saddle can be a mere contact. Energies count from the surface before the step, with any arriving gas far away. An imaginary wavenumber is from DFT's curvature along a direction that the optimiser's model gave, so its size is a lower limit. A slab's gap and edges are those of the whole thin slab at its k-points, surface states and underside included, so they aren't the material's own. Where a molecule has no bound empty level, its LUMO is a state of its box. The dipole is the whole cell's, and is positive where its positive end is on top. Lists of vibrations hold the other atoms still, and so can give a smaller imaginary one. Positions are those of the molecule and the atoms that hold it, with the vacuum along +z."}, "known_errors": ["This method's transition states missed our check against measurements: r²SCAN+rVV10 put 18 of 19, mostly of small molecules on silicon and metals, lower against the gas than experiments do, and was off by 0.38 eV on average (76% of their mean size, or 3.7 decades in a rate at 250 °C), and rev-vdW-DF2 by 0.30 eV (59%). A second check judged r²SCAN+rVV10's mean errors by pass marks that we fixed beforehand. Its measurements are mostly of small molecules, and its desorptions mostly of weakly bound ones, near 200 K. The 55 free-energy barriers to desorption from metals were 22% off, mostly too high, which passes, but is no better than guessing one value for all (rev-vdW-DF2 was 30% off, mostly too low, and misses). Without Au and Ag r²SCAN+rVV10's error is 32%, which would miss. The 31 on bare oxides and graphite were 18% off, which passes (rev-vdW-DF2 was 29% off, and misses). The 20 prefactors of desorption were 1.5 decades off, mostly too high, which only just passes, but is no better than guessing one value for all. The 16 free-energy barriers to a first reaction on metals were 26% off, mostly too low, which misses (rev-vdW-DF2 was 26% off, mostly too low, and misses). The 14 free-energy barriers to a layer's decomposition on metals were 51% off, mostly too high, which misses, and is no better than guessing one value for all (rev-vdW-DF2 was 50% off, and misses). The worst was four times too high, in a perfect layer that left its fragments no free site, and 3 more layers gave no value. The 10 chances that a precursor reacts at a collision were 4.2 decades off, too high in 8, which misses, and is no better than guessing one value for all (rev-vdW-DF2 was 4.0 decades off, too high in 8, and misses). About half of those references are our estimates from the dose that saturates a face, whereas the calculation is for its best site. The 12 chances that H₂ or CH₄ reacts at a collision with a metal were 1.6 decades off, too high in 12, which passes (rev-vdW-DF2 was 1.0 decades off, too high in 10, and passes). The 43 full layers' densities were 27% off, which misses. On metals the outcome was right for 42 of 43 molecules that react on heating, and 18 of 27 that leave whole, which misses. Another 5 of its slowest cases hadn't ended. No rate was checked for a precursor of Mo, Ru or Hf, on a native oxide, or for any precursor on a layer.", "In r²SCAN+rVV10, 39 bound states moved by 0.02 eV on average (1% of the binding), and by 0.2 eV at most. The tops of 34 fastest reactions moved by 0.11 eV (11% of the barrier): four were lower by 0.1 to 0.5 eV, and three were higher, the worst by 0.8 and 1.2 eV. Once a slower reaction's top fell by 0.5 eV, which made it the fastest. Both searches share their potentials and their rules for sites, so they can miss the same path.", "Outside the rates, energies are electronic ones, extrapolated to no smearing, with no zero-point, thermal or entropy terms and no spin–orbit coupling. They hold for this slab and coverage, and the slab's size wasn't varied for this case.", "The face is one ideal slab, without steps, defects or impurities other than any that its description names, and it carries one such molecule in each cell.", "These are calculated steps on ideal slabs, and no forecast of whether or where a film grows, even where the methods agree. A rule that we built on such steps called 22 of 50 published cases of selective deposition rightly (44%), where always saying “no selectivity” gets 25."], "doubts": ["This is one patch of 1.2 nm² of one glass, whose sites differ from each other and from other patches'."], "binding": {"value": {"quantity": "adsorption energy, which is negative where it binds. With its sign turned it's the barrier to desorption, if none lies in the way of adsorption", "eV": {"r²SCAN+rVV10": -1.36, "HSE06-D3(BJ)": -1.36, "optB88-vdW": -1.3, "rev-vdW-DF2": -1.02, "ωB97M-V": -1.36}, "agreement": "The slab's 5 methods with dispersion agree on the sign, and span 0.34 eV, or 25% of r²SCAN+rVV10's value."}, "relaxed_poses_above_the_lowest_in_r²SCAN+rVV10_eV": "0.00 (it reacted), 0.14 (it reacted), 0.34, 0.35, 0.36, 0.47. These are the relaxations' own energies, before any search for a lower magnetic state.", "held_by": "2 bonds between its O and the face's Hf", "shortest_distances_Å": {"its O to the face's Hf": 2.32}, "states": {"the surface alone": {"bonded_neighbours_Å": {"Hf71": "O70 1.91, O56 1.99, O61 2.07, O80 2.07, O67 2.19", "Hf84": "O68 2.01, O83 2.01, O54 2.02, O81 2.06, O78 2.22"}, "bader_charges_e": {"Hf71": 2.65, "Hf84": 2.67}, "gap_eV": {"r²SCAN+rVV10": 4.29, "HSE06-D3(BJ)": 5.35}, "band_edges_from_the_vacuum_eV": {"r²SCAN+rVV10": {"highest_filled": -7.09, "lowest_empty": -2.8}, "HSE06-D3(BJ)": {"highest_filled": -7.79, "lowest_empty": -2.43}}, "dipole_e_Å": -0.37}, "the free molecule": {"bonded_neighbours_Å": {"Ru94": "C113 1.91, C111 1.91, C115 1.91, C100 2.20, C95 2.20, C98 2.21, C96 2.21", "O112": "C111 1.15", "O114": "C113 1.15"}, "bader_charges_e": {"Ru94": 0.87, "O112": -1.19, "O114": -1.19}, "homo_lumo_gap_eV": {"r²SCAN+rVV10": 4.22, "HSE06-D3(BJ)": 5.02}}, "the bound molecule": {"bonded_neighbours_Å": {"Hf71": "O70 1.94, O56 2.00, O80 2.06, O61 2.08, O67 2.21, O114 2.60", "Hf84": "O68 2.00, O83 2.05, O54 2.06, O81 2.09, O78 2.21, O112 2.32", "Ru94": "C111 1.87, C113 1.89, C115 1.94, C100 2.21, C95 2.21, C98 2.21, C96 2.22", "O112": "C111 1.16, Hf84 2.32", "O114": "C113 1.16, Hf71 2.60"}, "bader_charges_e": {"Hf71": 2.67, "Hf84": 2.71, "Ru94": 0.9, "O112": -1.27, "O114": -1.25, "sum over the atoms from the gas": 0.01}, "gap_eV": {"r²SCAN+rVV10": 3.82, "HSE06-D3(BJ)": 4.65}, "dipole_e_Å": 0.47}}, "vibrations": {"method": "r²SCAN+rVV10, harmonic, with imaginary wavenumbers written as negative", "moving_atoms": "C9H10O3Ru", "zero_point_energy_less_the_reactants_eV": 0.03, "wavenumbers_per_cm": [3199, 3198, 3123, 3118, 3116, 3115, 3088, 3084, 3018, 3017, 2088, 2002, 1932, 1511, 1501, 1493, 1491, 1471, 1467, 1434, 1408, 1401, 1349, 1275, 1204, 1047, 1041, 1015, 1005, 1000, 939, 925, 917, 818, 782, 729, 627, 604, 568, 553, 523, 516, 491, 482, 478, 474, 448, 440, 429, 391, 381, 355, 329, 209, 194, 174, 160, 154, 143, 131, 127, 88, 78, 56, 50, 46, 37, 27, 19]}, "positions_Å": "O54 0.49 6.81 13.91; O56 6.77 6.89 13.44; O61 8.33 4.72 14.73; O67 7.93 8.70 14.88; O68 3.06 8.12 14.27; O70 6.18 5.68 16.34; Hf71 7.53 6.55 15.25; O78 0.84 4.98 15.85; O80 9.55 6.79 15.61; O81 3.32 5.22 15.46; O83 0.96 8.51 15.89; Hf84 1.98 6.81 15.33; Ru94 5.14 7.97 19.40; C95 3.79 7.30 21.02; C96 4.55 6.17 20.55; C97 3.87 4.95 20.00; C98 5.97 6.30 20.59; C99 6.89 5.24 20.06; C100 6.47 7.55 21.11; H101 2.72 7.26 20.85; H102 4.08 7.82 21.93; H103 2.86 5.20 19.66; H104 4.40 4.48 19.17; H105 3.77 4.20 20.79; H106 6.50 4.76 19.17; H107 7.03 4.47 20.83; H108 7.87 5.66 19.84; H109 7.54 7.71 21.01; H110 6.04 7.98 22.00; C111 3.85 7.65 18.09; O112 3.02 7.32 17.34; C113 6.58 7.97 18.19; O114 7.50 7.88 17.49; C115 4.91 9.89 19.55; O116 4.78 11.02 19.58"}, "reactions": [{"sort": "a reaction in which its C bonds to the face's O", "equation": "Ru(dmbd)(CO)₃ → RuC₉H₁₀O₃*, with new covalent bonds", "reacting_bonds": {"where_the_path's_search_began": "as in a pose that reacted while it was relaxed", "bonds_to_form": ["C113–O82"], "pairs_that_the_search_drew_together": ["O116–Hf71", "O112–Hf74", "O114–Hf84"]}, "outcome": "One saddle was found on the path.", "values": [{"quantity": "barrier, from the bound molecule to the highest saddle", "eV": {"r²SCAN+rVV10": 0.53, "HSE06-D3(BJ)": 0.71, "optB88-vdW": 0.58, "rev-vdW-DF2": 0.57, "ωB97M-V": 0.72}, "agreement": "The slab's 5 methods with dispersion span 0.19 eV, or 36% of r²SCAN+rVV10's value."}, {"quantity": "energy of the highest saddle, from the reactants apart", "eV": {"r²SCAN+rVV10": -0.83, "HSE06-D3(BJ)": -0.65, "optB88-vdW": -0.72, "rev-vdW-DF2": -0.46, "ωB97M-V": -0.64}, "agreement": "The slab's 5 methods with dispersion agree on the sign, and span 0.37 eV, or 45% of r²SCAN+rVV10's value."}, {"quantity": "reaction energy with all the products on the surface, from the reactants apart", "eV": {"r²SCAN+rVV10": -1.7, "HSE06-D3(BJ)": -1.64, "optB88-vdW": -1.39, "rev-vdW-DF2": -1.19, "ωB97M-V": -1.48}, "agreement": "The slab's 5 methods with dispersion agree on the sign, and span 0.51 eV, or 30% of r²SCAN+rVV10's value."}], "states": [{"state": "the path's start", "is": "a minimum", "energy_eV": -1.29, "lengths_Å": {"C113–O82": 3.31, "O116–Hf71": 2.67, "O112–Hf74": 3.05, "O114–Hf84": 2.33}, "bonded_neighbours_Å": {"Hf71": "O70 1.93, O56 2.00, O80 2.07, O61 2.08, O67 2.21, O116 2.67", "Hf74": "O77 1.99, O82 2.01, O72 2.02, O58 2.02, O66 2.27", "O82": "Hf64 1.99, Hf74 2.01", "Hf84": "O68 2.00, O83 2.05, O54 2.06, O81 2.09, O78 2.21, O114 2.33", "O112": "C111 1.14", "C113": "O114 1.16, Ru94 1.88", "O114": "C113 1.16, Hf84 2.33", "O116": "C115 1.15, Hf71 2.67"}, "bader_charges_e": {"Hf71": 2.66, "Hf74": 2.65, "O82": -1.28, "Hf84": 2.71, "O112": -1.2, "C113": 0.98, "O114": -1.27, "O116": -1.24, "sum over the atoms from the gas": 0.01}, "gap_eV": {"r²SCAN+rVV10": 3.69, "HSE06-D3(BJ)": 4.55}, "dipole_e_Å": 0.7}, {"state": "the saddle", "is": "a saddle", "energy_eV": -0.83, "lengths_Å": {"C113–O82": 2.02, "O116–Hf71": 2.59, "O112–Hf74": 2.56, "O114–Hf84": 2.23}, "imaginary_wavenumber_per_cm": 238, "bonded_neighbours_Å": {"Hf71": "O70 1.93, O56 2.01, O80 2.06, O61 2.09, O67 2.24, O116 2.59", "Hf74": "O77 1.98, O72 2.00, O58 2.02, O82 2.10, O66 2.28, O112 2.56", "O82": "Hf64 2.09, Hf74 2.10", "Hf84": "O68 2.01, O83 2.06, O81 2.09, O54 2.09, O78 2.19, O114 2.23", "O112": "C111 1.16, Hf74 2.56", "C113": "O114 1.18, Ru94 1.97", "O114": "C113 1.18, Hf84 2.23", "O116": "C115 1.16, Hf71 2.59"}, "bader_charges_e": {"Hf71": 2.67, "Hf74": 2.67, "O82": -1.21, "Hf84": 2.72, "O112": -1.24, "C113": 1.05, "O114": -1.3, "O116": -1.26, "sum over the atoms from the gas": -0.17}, "gap_eV": {"r²SCAN+rVV10": 3.47, "HSE06-D3(BJ)": 4.27}, "dipole_e_Å": 0.38}, {"state": "the path's end", "is": "a minimum", "energy_eV": -1.7, "lengths_Å": {"C113–O82": 1.32, "O116–Hf71": 2.43, "O112–Hf74": 2.32, "O114–Hf84": 2.05}, "bonded_neighbours_Å": {"Hf71": "O70 1.93, O56 2.02, O80 2.06, O61 2.11, O67 2.23, O116 2.43", "Hf74": "O77 1.97, O72 1.99, O58 2.03, O66 2.10, O112 2.32, O82 2.54", "O82": "C113 1.32, Hf64 2.24, Hf74 2.54", "Hf84": "O68 2.02, O114 2.05, O81 2.08, O83 2.12, O54 2.18, O78 2.20", "O112": "C111 1.18, Hf74 2.32", "C113": "O114 1.28, O82 1.32, Ru94 2.08", "O114": "C113 1.28, Hf84 2.05", "O116": "C115 1.18, Hf71 2.43"}, "bader_charges_e": {"Hf71": 2.68, "Hf74": 2.68, "O82": -1.3, "Hf84": 2.73, "O112": -1.28, "C113": 1.33, "O114": -1.29, "O116": -1.28, "sum over the atoms from the gas": -0.17}, "gap_eV": {"r²SCAN+rVV10": 2.99, "HSE06-D3(BJ)": 3.74}, "dipole_e_Å": -0.06, "other_bonds_since_the_reactants": "Hf74–O82 parted"}], "vibrations_at_its_top": {"method": "r²SCAN+rVV10, harmonic, with imaginary wavenumbers written as negative", "moving_atoms": "C9H10O4Ru", "zero_point_energy_less_the_reactants_eV": 0.0, "wavenumbers_per_cm": [3204, 3193, 3127, 3122, 3121, 3112, 3090, 3087, 3020, 3013, 1984, 1914, 1788, 1508, 1502, 1494, 1490, 1471, 1469, 1435, 1404, 1399, 1352, 1279, 1204, 1047, 1043, 1016, 1001, 1000, 935, 922, 920, 811, 786, 729, 622, 604, 589, 572, 537, 531, 508, 491, 489, 474, 472, 464, 453, 438, 417, 372, 371, 351, 324, 236, 209, 196, 171, 163, 156, 151, 137, 131, 110, 108, 95, 58, 54, 34, 31, -202]}, "positions_Å": {"the saddle": "O54 0.47 6.82 13.91; O56 6.76 6.88 13.45; O58 4.12 11.16 14.55; O61 8.33 4.71 14.72; Hf64 2.32 10.12 14.83; O66 5.97 13.23 15.21; O67 7.94 8.70 14.87; O68 3.03 8.10 14.24; O70 6.18 5.63 16.32; Hf71 7.51 6.55 15.28; O72 4.05 13.58 17.05; Hf74 4.66 11.79 16.39; O77 6.42 10.93 16.69; O78 0.84 5.00 15.86; O80 9.53 6.78 15.62; O81 3.31 5.22 15.49; O82 3.31 10.21 16.67; O83 0.94 8.53 15.86; Hf84 1.97 6.81 15.36; Ru94 4.96 8.56 19.19; C95 5.72 8.16 21.21; C96 4.29 8.05 21.23; C97 3.46 8.91 22.13; C98 3.72 7.10 20.33; C99 2.23 6.91 20.20; C100 4.62 6.38 19.49; H101 6.16 8.97 21.77; H102 6.33 7.26 21.18; H103 4.01 9.82 22.40; H104 2.51 9.21 21.68; H105 3.24 8.38 23.06; H106 1.67 7.84 20.30; H107 1.89 6.23 20.98; H108 1.99 6.46 19.24; H109 4.19 5.80 18.69; H110 5.54 5.98 19.88; C111 4.91 10.43 19.16; O112 4.81 11.56 18.94; C113 3.70 8.50 17.67; O114 3.09 7.67 17.09; C115 6.50 8.21 18.15; O116 7.39 7.89 17.49", "the path's end": "O54 0.45 6.85 13.93; O56 6.77 6.88 13.46; O58 4.11 11.10 14.64; O61 8.35 4.73 14.72; Hf64 2.28 10.06 14.75; O66 5.98 13.25 15.22; O67 7.98 8.72 14.84; O68 3.02 8.09 14.21; O70 6.21 5.61 16.32; Hf71 7.53 6.58 15.31; O72 4.05 13.65 17.01; Hf74 4.80 11.92 16.36; O77 6.52 11.01 16.68; O78 0.89 5.00 15.86; O80 9.55 6.80 15.64; O81 3.33 5.22 15.38; O82 3.42 9.82 16.67; O83 0.94 8.62 15.81; Hf84 2.03 6.84 15.44; Ru94 4.89 8.59 19.05; C95 5.62 8.09 21.10; C96 4.19 8.07 21.10; C97 3.41 8.97 22.00; C98 3.57 7.19 20.16; C99 2.08 7.08 20.03; C100 4.43 6.43 19.31; H101 6.10 8.86 21.70; H102 6.19 7.17 21.02; H103 4.02 9.82 22.31; H104 2.50 9.35 21.54; H105 3.12 8.42 22.91; H106 1.56 8.03 20.20; H107 1.70 6.36 20.76; H108 1.81 6.72 19.04; H109 3.97 5.89 18.49; H110 5.32 5.96 19.71; C111 4.82 10.42 18.99; O112 4.69 11.54 18.64; C113 3.64 8.74 17.40; O114 3.09 7.65 16.99; C115 6.39 8.20 18.02; O116 7.30 7.89 17.34"}}, {"sort": "loss of its CO to the gas", "equation": "Ru(dmbd)(CO)₃ → Ru(dmbd)(CO)₂* + CO", "reacting_bonds": {"where_the_path's_search_began": "at an O atom bonded to two Hf", "bonds_to_form": ["Ru94–O70"], "bonds_to_break": ["Ru94–C113"]}, "outcome": "One saddle was found on the path. Another proposed path has a saddle 0.11 eV lower in r²SCAN+rVV10, but was passed over, as its product was poorer or its other stages higher or not found.", "values": [{"quantity": "barrier, from the bound molecule to the highest saddle", "eV": {"r²SCAN+rVV10": 1.32, "HSE06-D3(BJ)": 1.39, "optB88-vdW": 1.25, "rev-vdW-DF2": 1.32, "ωB97M-V": 1.49}, "agreement": "The slab's 5 methods with dispersion span 0.24 eV, or 18% of r²SCAN+rVV10's value."}, {"quantity": "energy of the highest saddle, from the reactants apart", "eV": {"r²SCAN+rVV10": -0.05, "HSE06-D3(BJ)": 0.03, "optB88-vdW": -0.05, "rev-vdW-DF2": 0.29, "ωB97M-V": 0.13}, "agreement": "The slab's 5 methods with dispersion disagree on the sign, and span 0.34 eV, about a value near zero."}, {"quantity": "reaction energy with all the products on the surface, from the reactants apart", "eV": {"r²SCAN+rVV10": -0.36, "HSE06-D3(BJ)": -0.36, "optB88-vdW": -0.31, "rev-vdW-DF2": 0.03, "ωB97M-V": -0.42}, "agreement": "The slab's 5 methods with dispersion lie on both sides of zero, and span 0.45 eV, or 125% of r²SCAN+rVV10's value."}, {"quantity": "reaction energy with the by-product in the gas, from the reactants apart", "eV": {"r²SCAN+rVV10": -0.28, "HSE06-D3(BJ)": -0.36, "optB88-vdW": -0.23, "rev-vdW-DF2": 0.06, "ωB97M-V": -0.48}, "agreement": "The slab's 5 methods with dispersion disagree on the sign, and span 0.54 eV, or 193% of r²SCAN+rVV10's value."}, {"quantity": "desorption energy of the by-product, which includes the surface's relaxation afterwards, with no barrier searched for", "eV": {"r²SCAN+rVV10": 0.08, "HSE06-D3(BJ)": 0.0, "optB88-vdW": 0.09, "rev-vdW-DF2": 0.03, "ωB97M-V": -0.06}, "agreement": "The slab's 5 methods with dispersion disagree on the sign, and span 0.15 eV, about a value near zero."}], "states": [{"state": "the saddle", "is": "a saddle", "energy_eV": -0.05, "lengths_Å": {"Ru94–O70": 2.62, "Ru94–C113": 2.43}, "angles_deg": {"C113–Ru94–O70": 71}, "imaginary_wavenumber_per_cm": 86, "bonded_neighbours_Å": {"O70": "Hf71 1.97, Hf55 2.03", "Ru94": "C111 1.85, C115 1.88, C95 2.11, C100 2.22, C96 2.25, C98 2.29, C113 2.43", "C113": "O114 1.15, Ru94 2.43, Hf71 2.55"}, "bader_charges_e": {"O70": -1.32, "Ru94": 0.9, "C113": 0.93}, "gap_eV": {"r²SCAN+rVV10": 2.13, "HSE06-D3(BJ)": 2.89}, "dipole_e_Å": 0.34, "other_bonds_since_the_reactants": "Hf71–C113 and Hf84–O112 formed"}, {"state": "the path's end", "is": "a minimum", "energy_eV": -0.36, "lengths_Å": {"Ru94–O70": 2.28, "Ru94–C113": 3.22}, "bonded_neighbours_Å": {"O70": "Hf71 1.98, Hf55 2.07, Ru94 2.28", "Ru94": "C111 1.83, C115 1.89, C95 2.12, C100 2.22, C96 2.23, C98 2.27, O70 2.28", "C113": "O114 1.13, Hf71 2.52"}, "bader_charges_e": {"O70": -1.31, "Ru94": 0.9, "C113": 1.11}, "gap_eV": {"r²SCAN+rVV10": 2.71, "HSE06-D3(BJ)": 3.58}, "dipole_e_Å": 0.14, "other_bonds_since_the_reactants": "Hf71–C113 and Hf84–O112 formed"}, {"state": "the surface after the step", "is": "a minimum", "lengths_Å": {"Ru94–O70": 2.15}, "bonded_neighbours_Å": {"O70": "Hf71 1.98, Hf55 2.03, Ru94 2.15", "Ru94": "C111 1.86, C115 1.88, C95 2.14, C96 2.21, C100 2.22, C98 2.26, O70 2.15"}, "bader_charges_e": {"O70": -1.29, "Ru94": 0.86}, "gap_eV": {"r²SCAN+rVV10": 3.47, "HSE06-D3(BJ)": 4.29}, "band_edges_from_the_vacuum_eV": {"r²SCAN+rVV10": {"highest_filled": -5.62, "lowest_empty": -2.15}, "HSE06-D3(BJ)": {"highest_filled": -6.07, "lowest_empty": -1.78}}, "dipole_e_Å": 0.25, "other_bonds_since_the_reactants": "Hf84–O112 formed"}]}], "rates": {"about": "Rates are by transition-state theory, from each named method's energies on r²SCAN+rVV10's structures, with a value for each temperature. The spread is the range of the methods' logarithms. rev-vdW-DF2 and optB88-vdW are close kin, so their agreement shows little. Gases are ideal, with their translation, rigid rotation, symmetry number and spin. Calculated vibrations are r²SCAN+rVV10's harmonic ones, of the whole molecule and of the surface's light atoms that it engages. A small imaginary one counts as real, and any under 50 cm⁻¹ is raised to that. Every site is taken to cover 0.2 nm², to match the calculated one, to ignore its neighbours and to trap each molecule that strikes it while it's empty. Desorption follows from that by detailed balance. “At once” marks a constant over kT/h, about 10¹³ s⁻¹, where this theory fails and no spread is given. A reaction's rate is how fast an unreacted site is converted for good, if that were its only reaction. A product can fall back until its by-product leaves, or until a further step uses it up, which is assumed to take a second. Only the time that a site spends unreacted is counted, so a rate can exceed that step's. The rate includes the wait for a molecule, so it can't exceed the collisions, and methods that all reach that limit may still differ on the barrier. Tunnelling, other conformers and a weakly bound molecule's free gliding are left out, so the spread isn't the whole error. These are single steps on an ideal face, and not rates of growth.", "celsius": [150, 250, 350, 450], "gas_pressure_Pa": 10, "log10_collisions_with_a_site_per_second": [4.2, 4.1, 4.1, 4.1], "the_whole_molecule": {"vibrations": "calculated", "entropy_of_adsorption_J_per_mol_K_at_250_C_and_1_bar": -207, "desorption": {"log10_prefactor_per_second_at_250_C": 18.8, "arrhenius_activation_energy_eV_at_250_C": {"r²SCAN+rVV10": 1.26, "rev-vdW-DF2": 0.92, "optB88-vdW": 1.19, "HSE06-D3(BJ)": 1.25, "ωB97M-V": 1.25}, "log10_rate_constant_per_second": {"r²SCAN+rVV10": [3.7, 6.6, 8.6, 9.9], "rev-vdW-DF2": [7.8, 9.9, 11.3, 12.3], "optB88-vdW": [4.5, 7.3, 9.1, 10.4], "HSE06-D3(BJ)": [3.8, 6.7, 8.6, 10.0], "ωB97M-V": [3.8, 6.7, 8.6, 10.0], "spread": [4.1, 3.3, 2.7, 2.4]}}, "log10_share_of_sites_taken_if_it_did_not_react": {"r²SCAN+rVV10": [-0.1, -2.5, -4.5, -5.9], "rev-vdW-DF2": [-3.6, -5.8, -7.2, -8.2], "optB88-vdW": [-0.5, -3.1, -5.0, -6.3], "HSE06-D3(BJ)": [-0.1, -2.5, -4.5, -5.9], "ωB97M-V": [-0.2, -2.6, -4.5, -5.9], "spread": [3.5, 3.3, 2.7, 2.3]}}, "reactions": [{"equation": "Ru(dmbd)(CO)₃ → RuC₉H₁₀O₃*, with new covalent bonds", "note": "By r²SCAN+rVV10 at 150 °C its product mostly falls back, so its rate rests on the assumed further step, and would be higher if that is quicker.", "vibrations": "calculated", "over_its_transition_state_from_the_bound_molecule": {"log10_prefactor_per_second_at_250_C": 11.7, "arrhenius_activation_energy_eV_at_250_C": {"r²SCAN+rVV10": 0.51, "rev-vdW-DF2": 0.55, "optB88-vdW": 0.56, "HSE06-D3(BJ)": 0.69, "ωB97M-V": 0.7}, "log10_rate_constant_per_second": {"r²SCAN+rVV10": [5.6, 6.8, 7.6, 8.1], "rev-vdW-DF2": [5.2, 6.4, 7.3, 7.9], "optB88-vdW": [5.1, 6.3, 7.2, 7.8], "HSE06-D3(BJ)": [3.5, 5.1, 6.1, 6.9], "ωB97M-V": [3.4, 5.0, 6.1, 6.9], "spread": [2.2, 1.8, 1.5, 1.2]}}, "log10_reverse_rate_constant_per_second": {"r²SCAN+rVV10": [3.7, 5.6, 7.0, 7.9], "rev-vdW-DF2": [5.2, 6.9, 8.1, 8.9], "optB88-vdW": [6.0, 7.5, 8.6, 9.3], "HSE06-D3(BJ)": [2.2, 4.5, 6.0, 7.1], "ωB97M-V": [4.1, 6.0, 7.3, 8.2], "spread": [3.8, 3.0, 2.6, 2.2]}, "log10_rate_of_first_reaching_its_product_per_site_per_second": {"r²SCAN+rVV10": [4.2, 3.9, 3.1, 2.3], "rev-vdW-DF2": [1.6, 0.7, 0.1, -0.3], "optB88-vdW": [4.0, 3.2, 2.2, 1.5], "HSE06-D3(BJ)": [3.3, 2.5, 1.6, 1.0], "ωB97M-V": [3.2, 2.4, 1.5, 0.9], "spread": [2.6, 3.2, 3.0, 2.6]}, "log10_rate_per_site_per_second_if_it_were_the_only_reaction": {"r²SCAN+rVV10": [1.8, -1.3, -3.9, -5.7], "rev-vdW-DF2": [-3.7, -6.2, -8.0, -9.2], "optB88-vdW": [-1.4, -4.3, -6.4, -7.8], "HSE06-D3(BJ)": [1.2, -1.9, -4.3, -6.1], "ωB97M-V": [-0.8, -3.5, -5.7, -7.3], "spread": [5.5, 4.9, 4.1, 3.5]}}, {"equation": "Ru(dmbd)(CO)₃ → Ru(dmbd)(CO)₂* + CO", "vibrations": "calculated", "over_its_transition_state_from_the_bound_molecule": {"log10_prefactor_per_second_at_250_C": 12.1, "arrhenius_activation_energy_eV_at_250_C": {"r²SCAN+rVV10": 1.31, "rev-vdW-DF2": 1.3, "optB88-vdW": 1.24, "HSE06-D3(BJ)": 1.38, "ωB97M-V": 1.48}, "log10_rate_constant_per_second": {"r²SCAN+rVV10": [-3.5, -0.5, 1.5, 3.0], "rev-vdW-DF2": [-3.5, -0.5, 1.5, 3.0], "optB88-vdW": [-2.7, 0.2, 2.1, 3.5], "HSE06-D3(BJ)": [-4.3, -1.2, 0.9, 2.5], "ωB97M-V": [-5.5, -2.1, 0.2, 1.8], "spread": [2.8, 2.3, 1.9, 1.7]}}, "log10_reverse_rate_constant_per_second": {"r²SCAN+rVV10": [8.6, 9.3, 9.8, 10.1], "rev-vdW-DF2": [9.2, 9.8, 10.2, 10.5], "optB88-vdW": [9.2, 9.8, 10.2, 10.5], "HSE06-D3(BJ)": [7.6, 8.5, 9.1, 9.6], "ωB97M-V": [5.7, 7.0, 7.9, 8.5], "spread": [3.5, 2.8, 2.3, 2.0]}, "desorption_of_its_by_product": "at once", "log10_chance_that_a_colliding_molecule_reacts_before_it_leaves": {"r²SCAN+rVV10": [-7.2, -7.1, -7.0, -6.9], "rev-vdW-DF2": [-11.3, -10.4, -9.8, -9.3], "optB88-vdW": [-7.2, -7.1, -7.0, -6.9], "HSE06-D3(BJ)": [-8.1, -7.9, -7.7, -7.5], "ωB97M-V": [-9.3, -8.8, -8.5, -8.2], "spread": [4.1, 3.3, 2.8, 2.4]}, "log10_rate_per_site_per_second_if_it_were_the_only_reaction": {"r²SCAN+rVV10": [-3.6, -3.0, -2.9, -2.9], "rev-vdW-DF2": [-7.1, -6.3, -5.7, -5.2], "optB88-vdW": [-3.2, -3.0, -2.9, -2.9], "HSE06-D3(BJ)": [-4.5, -3.7, -3.6, -3.4], "ωB97M-V": [-5.6, -4.7, -4.4, -4.1], "spread": [3.9, 3.3, 2.8, 2.3]}}]}, "run_times": ["placing of the adsorbate's starts, by geometry alone: 4 s on 4 vCPUs (AMD EPYC).", "relaxations with a learned potential, and not DFT, 2 runs (116 atoms): 1 to 32 s each on one shared H100.", "anneals by molecular dynamics, and relaxations with a learned potential, and not DFT, 3 runs (114 to 116 atoms): 41 to 71 s each on one shared H100.", "search for poses with the learned potential PET-MAD-S 1.6.0 and D3 (116 atoms): 1,018 s on 16 vCPUs (Intel Xeon).", "r²SCAN+rVV10 relaxation, with the learned potential PET-MAD choosing the steps, 12 runs (93 to 116 atoms): 77 to 460 s each on 16 vCPUs (AMD EPYC, Intel Xeon).", "r²SCAN+rVV10 single point, with a search for lower electronic states, 13 runs (93 to 116 atoms): 114 to 831 s each on 16 vCPUs (AMD EPYC, Intel Xeon).", "r²SCAN+rVV10 relaxation of a molecule in the DFT code, with the learned potential PET-MAD choosing the steps (23 atoms): 43 s on 16 vCPUs (AMD EPYC).", "r²SCAN+rVV10 single point of a molecule in the DFT code, with a search for lower electronic states (23 atoms): 45 s on 16 vCPUs (AMD EPYC).", "search for the step's paths with the learned potential PET-MAD and D3(BJ) (116 atoms): 6,838 s on 16 vCPUs (AMD EPYC).", "first guesses at the step's saddles with the learned potential PET-MAD and D3(BJ) (116 atoms): 727 s on 16 vCPUs (AMD EPYC).", "searches for saddles and their ends with a learned potential, and not DFT, 3 runs (116 atoms): 63 to 357 s each on one shared H100.", "turning groups about their bonds, with no energies: 3 s on 4 vCPUs (AMD EPYC).", "checks of the proposed structures with the learned potential PET-MAD and D3(BJ) (116 atoms): 235 s on 8 vCPUs (Intel Xeon).", "r²SCAN+rVV10 search for saddles and their ends in the DFT code, with the learned potential PET-MAD choosing the steps, 2 runs (116 atoms): 2,167 to 15,507 s each on 32 vCPUs (Intel Xeon).", "r²SCAN+rVV10 relaxation of a molecule in the DFT code, with the learned potential PET-MAD choosing the steps (2 atoms): 13 s on 8 vCPUs (AMD EPYC).", "r²SCAN+rVV10 single point of a molecule in the DFT code, with a search for lower electronic states (2 atoms): 25 s on 8 vCPUs (AMD EPYC).", "rev-vdW-DF2 single point of a molecule in the DFT code, with a search for lower electronic states (23 atoms): 19 s on 16 vCPUs (AMD EPYC).", "optB88-vdW single point of a molecule in the DFT code, with a search for lower electronic states (23 atoms): 19 s on 16 vCPUs (AMD EPYC).", "HSE06-D3(BJ) single point of a molecule in the DFT code, with a search for lower electronic states (23 atoms): 10 s on one H200.", "ωB97M-V single point of a molecule in the DFT code, with a search for lower electronic states (23 atoms): 23 s on one H200.", "rev-vdW-DF2 single point of a molecule in the DFT code, with a search for lower electronic states (2 atoms): 42 s on 8 vCPUs (Intel Xeon).", "optB88-vdW single point of a molecule in the DFT code, with a search for lower electronic states (2 atoms): 43 s on 8 vCPUs (Intel Xeon).", "HSE06-D3(BJ) single point of a molecule in the DFT code, with a search for lower electronic states (2 atoms): 39 s on 8 vCPUs (Intel Xeon).", "ωB97M-V single point of a molecule in the DFT code, with a search for lower electronic states (2 atoms): 83 s on 8 vCPUs (Intel Xeon).", "rev-vdW-DF2 single point, with a search for lower electronic states, 2 runs (93 to 116 atoms): 53 to 142 s each on 16 vCPUs (AMD EPYC, Intel Xeon).", "optB88-vdW single point, with a search for lower electronic states, 2 runs (93 to 116 atoms): 153 to 206 s each on 16 vCPUs (Intel Xeon).", "HSE06-D3(BJ) single point, with a search for lower electronic states, 2 runs (93 to 116 atoms): 557 to 656 s each on 16 vCPUs (AMD EPYC, Intel Xeon).", "ωB97M-V single point, with a search for lower electronic states, 2 runs (93 to 116 atoms): 2,058 to 3,878 s each on 16 vCPUs (AMD EPYC, Intel Xeon).", "rev-vdW-DF2 single points on 4 structures in the DFT code, with a search for lower electronic states (116 atoms): 351 s on 16 vCPUs (AMD EPYC).", "optB88-vdW single points on 4 structures in the DFT code, with a search for lower electronic states (116 atoms): 646 s on 16 vCPUs (AMD EPYC).", "HSE06-D3(BJ) single points on 4 structures in the DFT code, with a search for lower electronic states (116 atoms): 2,159 s on 16 vCPUs (AMD EPYC).", "ωB97M-V single points on 4 structures in the DFT code, with a search for lower electronic states (116 atoms): 10,293 s on 16 vCPUs (AMD EPYC).", "rev-vdW-DF2 single points on 3 structures in the DFT code, with a search for lower electronic states (116 atoms): 399 s on 16 vCPUs (Intel Xeon).", "optB88-vdW single points on 3 structures in the DFT code, with a search for lower electronic states (116 atoms): 523 s on 16 vCPUs (Intel Xeon).", "HSE06-D3(BJ) single points on 3 structures in the DFT code, with a search for lower electronic states (116 atoms): 4,961 s on 16 vCPUs (Intel Xeon).", "ωB97M-V single points on 3 structures in the DFT code, with a search for lower electronic states (116 atoms): 13,316 s on 16 vCPUs (Intel Xeon).", "r²SCAN+rVV10 force constants by finite differences in the DFT code, 16 runs (23 to 116 atoms): 83 to 3,949 s each on 16 vCPUs (AMD EPYC, Intel Xeon).", "r²SCAN+rVV10 force constants by finite differences in the DFT code (2 atoms): 38 s on 8 vCPUs (AMD EPYC)."]}